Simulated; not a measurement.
{"formula": "BaAuIn", "space_group": "P-6m2", "property": "optical response and colour of a metal", "method": {"name": "r²SCAN", "program": "dft", "known_error": "In our tests on 21 metals, its reflectance near 633 nm missed the measured one by 4 percentage points in the median, but by 19 to 28 in copper, TiN and AuAl₂, and in an earlier test by 38 in VN."}, "notes": ["The spectrum is that of independent particles, without local fields or spin–orbit coupling. The free electrons' damping isn't calculated, but taken as 0.1 eV. The transitions between bands are smeared by 0.1 eV, and their lifetimes, which would smooth peaks and dips, are left out.", "A reflectance is a flat surface's at normal incidence, and the colour is that of its mirror reflection in daylight. They and ε are means over polarisations. The film is free-standing and has that mean ε, and the sunlight is AM1.5G. The sphere is far smaller than the wavelength, and a value for a range is a mean over photon energy. The dip is the lowest clear local minimum from 390 to 750 nm, and its place is only rough.", "r²SCAN puts the filled d bands of Au too high, so any transitions from them begin too low, in a true metal by some tenths of an eV.", "The lowest plasmon is taken as the first energy at which ε₁ rises through zero with an ε₂ under 2, or under 5 if that zero is sharp. The strongest peak of energy loss can lie far higher."], "caution": "The crystal's structure or ground state is in some doubt; see the notes after the results.", "values": {"unscreened_plasma_energy_of_free_electrons_eV": 4.59, "least_unscreened_plasma_energy_over_polarisations_eV": 4.31, "polarisation_of_plasmon_and_onset": "none, as they are those of the mean ε", "lowest_plasmon_eV": 2.94, "interband_onset_eV": null, "width_of_clear_window_above_plasmon_eV": 0.0, "reflectance_percent": {"450 nm": 48, "550 nm": 57, "633 nm": 58, "650 nm": 58}, "permittivity_at_633_nm": {"ε1": -8.1, "ε2": 11}, "dip_in_reflectance": {"wavelength_nm": 410, "reflectance_percent": 15}, "interband_ε2": {"0.5 eV": 31, "0.75 eV": 32, "1 eV": 31, "1.25 eV": 23, "1.5 eV": 16, "2 eV": 10, "3 eV": 2.4, "5 eV": 6.1}, "plasmonic_quality_−ε1/ε2_at_633_nm": 0.74, "colour_CIELAB": {"L*": 80, "a*": -5, "b*": 10, "C*": 11}, "sunlight_absorbed_by_an_opaque_piece_percent": 38, "daylight_through_a_10_nm_film_percent": 47, "width_of_hyperbolic_range_eV": 0.0, "absorption_of_a_small_sphere_in_water_um2_per_um3": {"400 to 700 nm": 39, "700 to 1350 nm": 8.3}, "mean_interband_ε2_from_800_to_2500_nm": 27}, "structure": {"cell": {"a": 4.894, "c": 4.517}, "sites": [["Ba", "1a", 0, 0, 0], ["Au", "1d", "1/3", "2/3", 0.5], ["In", "1f", "2/3", "1/3", 0.5]], "relaxed_in": "r²SCAN", "starting_structure": "a calculated one from the Alexandria database"}, "ground_state": {"method": "r²SCAN", "program": "dft", "energy_above_hull_meV_per_atom": 42, "magnetic_order": "none"}, "notes_on_the_results": {"notes": ["The free electrons' plasma energy is 4.59 eV (4.7 across c and 4.3 along c). With the transitions between bands, the lowest plasmon lies at 2.94 eV, where the mean ε₁ rises through zero and ε₂, with the free electrons' part, is 2.3. With such a loss a zero counts only if its width is under a fifth of its energy, and this one's width is 0.32 eV. By axis, the lowest plasmons are: 2.98 eV across c and none under 8 eV (a zero at 2.24 eV is too damped) along c.", "Up to 8 eV, the mean ε₂ of the transitions between bands has local peaks of 32 at 0.6 eV and 8.0 at 4.5 eV. It is already over 1 at 0.3 eV, the lowest energy that is looked at, so no onset is given. It is over 1 at the plasmon, so no clear window, in which it would stay under 1, opens there.", "At 633 nm, by axis, ε is −12 + 15i across c and −1.4 + 3.8i along c. Depending on the polarisation, it reflects 68% across c and 37% along c, a contrast of 31 points.", "Between 0.5 and 5 eV, a small sphere of it in water absorbs with its most prominent peak at 2.80 eV, where its cross-section for each volume is 91 μm² per μm³ and ε is −3.1 + 2.4i for the polarisation that absorbs most. The sphere's plasmon needs ε₁ near −3.5 and a small ε₂.", "From 5.21 eV to 6.73 eV, ε₁ is negative for one polarisation and positive for another, and that is the widest of several such stretches. But to count as hyperbolic it has to be larger in size than ε₂ in both, and no such range is 0.05 eV wide. Within that stretch it comes nearest at 6.52 eV, where ε is −1.4 + 1.9i across c and 1.8 + 4.0i along c.", "The remaining notes are on the crystal's structure and ground state.", "Another structure of this formula, one built by analogy with a form of SrAuIn, in space group Pnma, lies 22 meV per atom below the crystal."]}, "run_times": {"this_property": ["r²SCAN single point with independent-particle optics (3 atoms, 810 k-points, 53 bands, k·p interpolation between the k-points): 21 s on 4 vCPUs (Intel Xeon)."]}}